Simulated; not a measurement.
{"formula": "K2LiCu2Cl6", "space_group": "C2/m", "property": "Bader charges", "method": {"name": "r²SCAN+U+rVV10 (U = 3 eV on Cu), with Bader's analysis of the density", "program": "our DFT code", "known_error": "In our tests on over 100 crystals, our DFT code's and VASP's mean charges of an element differed by 0.01 e in the median, and by about 0.3 e at most, in perchlorates, where our DFT code's match a calculation with all the electrons."}, "notes": ["A Bader charge is not an oxidation state: in a salt it's usually smaller, and in an alloy it also counts how the atoms share the space.", "Our own script averages the atoms' charges, and gives any maximum of the density on a bond between two like atoms of a non-metal or metalloid to those atoms.", "Electrons between the atoms, as in an electride, count as an atom's unless the density has a maximum there.", "The remaining notes are on the crystal's structure and ground state.", "r²SCAN+U+rVV10 can choose the wrong magnetic order, or give one to a crystal that really has none."], "caution": "The crystal's structure or ground state is in some doubt; see the notes after the results.", "structure": {"cell": {"a": 12.447, "b": 6.816, "c": 7.157, "beta": 119.2}, "sites": [["K", "4i", 0.226, 0, 0.6991], ["Li", "2a", 0, 0, 0], ["Cu", "4i", 0.438, 0, 0.2706], ["Cl", "4i", 0.2396, 0, 0.144], ["Cl", "8j", 0.0515, 0.2448, 0.2951]], "relaxed_in": "r²SCAN+U+rVV10 (U = 3 eV on Cu)", "starting_structure": "a calculated one from the Alexandria database"}, "values": {"mean_charges_e": {"K": 0.88, "Li": 0.92, "Cu": 0.74, "Cl": -0.69}, "mean_basin_volumes_Å3": {"K": 21.7, "Li": 3.7, "Cu": 15.0, "Cl": 31.3}}, "ground_state": {"method": "r²SCAN+U+rVV10", "program": "our DFT code", "energy_above_hull_meV_per_atom": 73, "magnetic_order": "ferromagnetic", "kind_of_order_is_decided_in_this_method": false}, "notes_on_the_results": {"notes": ["The remaining notes are on the crystal's structure and ground state.", "The magnetic order is undecided, since the lowest states are too close to rank with confidence.", "The ground state's Fermi level lies about 0.2 eV above a gap of about 0.4 eV, with 1 electron between them for every 11 atoms, and about 0.3 eV below a gap of about 3.5 eV, with 1 hole between them for every 11 atoms.", "The crystal comes out as a metal with its U, which suits insulators: a U favours moments, and an order of charges or orbitals that would open a gap can be missed."]}, "run_times": {"this_property": ["Our DFT code, r²SCAN+U+rVV10 single point with Bader charges (11 atoms, 384 k-points, spin-polarised): 34 s on 16 vCPUs (Intel Xeon)."]}}